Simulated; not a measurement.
{"what": "The passage of one Zn atom through graphene with a divacancy.", "series": ["Metals through graphene with a divacancy (the metal changes)", "Zn through openings in graphene (the opening changes)", "Zn through sheets with a divacancy (the sheet changes)"], "method": "Plane-wave PAW DFT in our DFT code, with a smooth cutoff about 390 eV, Gaussian smearing of 0.05 eV, a dipole correction and a search for lower electronic states at each minimum and top. Structures, and every value that names no other method, are from r²SCAN+rVV10 on a shifted 2×2 k-mesh, at its own lattice constant. The values of HSE06+rVV10, rev-vdW-DF2, RPBE are single points at those structures, and not their own minima or saddles. HSE06's rVV10 has our DFT code's own fitted damping. RPBE has no dispersion. Each value under energies includes the change that r²SCAN+rVV10 gave on a shifted 4×4 k-mesh. The periodic cell is neutral, with one guest, and the sheet free-standing, with no substrate, metal film or field. Energies are static, with no zero-point or thermal terms, and with collinear spin and no spin–orbit coupling.", "search": "The learned potential PET-MAD-S 1.6 proposed the structures: it dropped the atom on up to ten spots of each face (or of one, where they're alike) and put it at 16 random places in the sheet, all within 2.5 Å of the defect's middle, and relaxed 4 ways through, of which 1 had its minima relaxed in DFT. The minima and tops given here were then relaxed in r²SCAN+rVV10, with every atom free and the cell fixed, the tops by a climbing elastic band. The atom was also dropped into the widest channel in r²SCAN+rVV10 itself. The path is the lowest over all those hops, which may be joined through copies by symmetry. Hops that looked far lower than the highest weren't climbed. No path was tried on which the atom stays behind in place of one of the sheet's, so a lower route may exist.", "lab_check": "The barriers are unchecked, as we found no measured one for a metal's passage through a known opening. Against related measurements, mostly on supported sheets or bulk crystals, r²SCAN+rVV10 missed two of our marks. Taking a top under the free atom's energy plus 0.3 eV as passable, it gave 4 of 5 reported outcomes (3 of them inferred with DFT's help), but not the only one that was blocked, Au at bilayer silica. For K on graphene it gave a binding 46% (0.46 eV) stronger, and a height just over 7% lower, than those on graphite, against marks of 25% and 7%. It met our marks on 6 bond lengths in graphene's holes (1.2% off on average; 4 are EXAFS fits of N-doped carbon powders) and on adatoms' sites and magnetism (5 of 6 right, but not Co's site).", "known_errors": "The search can miss a lower path or minimum. A second one, with other random starts and twice the effort, moved 5 of 58 random cases' barriers by over 0.1 eV: one down by 0.4 eV (53%), and four up by 8 to 14%. Another learned potential led DFT to a barrier over 0.1 eV lower in 2 of 27 (by 4 to 5%), and to such a deeper minimum in 1 of 28 (by 7% of its binding). Cells about twice as large moved 10 barriers by 0.05 eV on average (1.5% of their mean, but 45% of the smallest), and their binding energies by up to 7%, though the cases that depend most on the k-mesh weren't among them. In 4 cases VASP, on the same structures, differed by up to 0.02 eV in the barrier (at most 8%) and up to 0.13 eV in the binding energy (29% of that one).", "definitions": "A minimum counts if the guest has pulled none of the sheet's atoms from its place and lies within 3.3 Å of the defect's axis, or else only where no other was found. A landing is the lowest such one that an atom dropped from that side relaxed into, which can lie within the sheet, or at which the proposed paths stopped at over 0.5 Å from the middle on that side, if the way from there has the same top. A barrier is the path's top over that landing, so it leaves out the energy to get away again afterwards. The binding energy is the free atom's and the empty sheet's, less that of the deepest minimum that counts, which needn't lie on the path. A height is over the sheet's middle plane, as that lies about the atom. The solid metal is hcp Zn.", "empty_sheet": {"cell": "C70", "unstrained_lattice_constant_A": 2.455, "faces_are_alike": true, "widest_straight_channel_radius_to_the_nuclei_A": 1.77, "buckling_A": 0.01, "cell_moment_muB": {"r²SCAN+rVV10": 0.0, "HSE06+rVV10": 0.0, "rev-vdW-DF2": 0.0, "RPBE": 0.0}, "work_function_of_the_upper_face_eV": 4.47, "about": "This is the lowest form that was found from starts near the plain cut. One whose atoms have hopped to other sites could be lower.", "largest_move_as_the_opening_relaxed_A": 0.34}, "free_atom_moment_muB": {"r²SCAN+rVV10": 0.0, "HSE06+rVV10": 0.0, "rev-vdW-DF2": 0.0, "RPBE": 0.0}, "outcome": "A trap lies on the path, out of which the atom has to climb about 3.3 eV in r²SCAN+rVV10, more than the barrier from above.", "energies": {"barrier_from_above_eV": {"r²SCAN+rVV10": 0.24, "HSE06+rVV10": 0.48, "rev-vdW-DF2": 0.68, "RPBE": 0.91}, "binding_energy_eV": {"r²SCAN+rVV10": 3.3, "HSE06+rVV10": 2.9, "rev-vdW-DF2": 2.22, "RPBE": 1.39}, "top_over_the_free_atom_eV": {"r²SCAN+rVV10": 0.03, "HSE06+rVV10": 0.28, "rev-vdW-DF2": 0.54, "RPBE": 1.1}, "top_over_the_deepest_minimum_eV": {"r²SCAN+rVV10": 3.33, "HSE06+rVV10": 3.18, "rev-vdW-DF2": 2.76, "RPBE": 2.48}, "deepest_minimum_over_the_solid_metal_eV": {"r²SCAN+rVV10": -1.62}, "top_over_the_solid_metal_eV": {"r²SCAN+rVV10": 1.71}, "deepest_minimum_over_an_adatom_on_the_perfect_sheet_eV": {"r²SCAN+rVV10": -3.16, "HSE06+rVV10": -2.75, "rev-vdW-DF2": -2.1, "RPBE": -1.49}, "top_over_an_adatom_on_the_perfect_sheet_eV": {"r²SCAN+rVV10": 0.17, "HSE06+rVV10": 0.44, "rev-vdW-DF2": 0.67, "RPBE": 1.0}}, "agreement": {"barrier_from_above": "The 4 functionals span 0.67 eV (279% of r²SCAN+rVV10's value), and agree on the sign.", "binding_energy": "The 4 functionals span 1.91 eV (58% of r²SCAN+rVV10's value), and agree on the sign.", "top_over_the_free_atom": "The 4 functionals span 1.07 eV, and agree on the sign."}, "landing_from_above": {"height_A": 2.62, "nearest_neighbours_A": {"C": [3.16, 3.16, 3.16, 3.16]}, "guest_hirshfeld_moment_muB": 0.0, "guest_bader_charge_e": 0.1, "largest_move_of_a_sheet_atom_A": 0.03, "cell_moment_muB": {"r²SCAN+rVV10": 0.0, "HSE06+rVV10": 0.0, "rev-vdW-DF2": 0.0, "RPBE": 0.0}, "work_function_of_the_upper_face_eV": 4.53}, "deepest_minimum": {"height_A": -0.01, "nearest_neighbours_A": {"C": [1.92, 1.92, 1.92, 1.92]}, "guest_hirshfeld_moment_muB": 0.0, "guest_bader_charge_e": 0.97, "sheet_bonds_opened": ["C–C from 1.81 to 2.66 Å", "C–C from 1.81 to 2.66 Å"], "largest_move_of_a_sheet_atom_A": 0.45, "cell_moment_muB": {"r²SCAN+rVV10": 0.0, "HSE06+rVV10": 0.0, "rev-vdW-DF2": 0.0, "RPBE": 0.0}, "work_function_of_the_upper_face_eV": 4.34}, "top_of_the_path": {"height_A": 1.33, "nearest_neighbours_A": {"C": [2.1, 2.1]}, "guest_hirshfeld_moment_muB": 0.0, "guest_bader_charge_e": 0.68, "largest_move_of_a_sheet_atom_A": 0.23, "cell_moment_muB": {"r²SCAN+rVV10": 0.0, "HSE06+rVV10": 0.0, "rev-vdW-DF2": 0.0, "RPBE": 0.0}, "work_function_of_the_upper_face_eV": 4.11, "energy_of_bending_the_sheet_alone_eV": 0.99}, "path": {"about": "From above to below, in r²SCAN+rVV10, without the finer mesh. Energies count from the landing from above, and the images' include the smearing's entropy.", "steps": [{"minimum_eV": 0.0, "height_A": 2.62, "nearest_neighbours_A": {"C": [3.16, 3.16, 3.16, 3.16]}}, {"hop": "climbed", "top_eV": 0.23, "images_height_A": [2.62, 1.93, 1.33, 0.75, 0.12, -0.01], "images_eV": [0.0, 0.03, 0.23, -1.47, -3.07, -3.1], "images_cell_moment_muB": [0, 0, 0, 0, 0, 0]}, {"minimum_eV": -3.1, "height_A": -0.01, "nearest_neighbours_A": {"C": [1.92, 1.92, 1.92, 1.92]}}, {"hop": "a copy of another by symmetry", "top_eV": 0.23, "images_height_A": [0.01, -0.12, -0.75, -1.33, -1.93, -2.62], "images_eV": [-3.1, -3.07, -1.47, 0.23, 0.03, 0.0], "images_cell_moment_muB": [0, 0, 0, 0, 0, 0]}, {"minimum_eV": 0.0, "height_A": -2.62, "nearest_neighbours_A": {"C": [3.16, 3.16, 3.16, 3.16]}}], "crosses_this_far_from_the_axis_A": 0.0}, "structures": {"about": "Cartesian positions in Å, from r²SCAN+rVV10, of the guest and of 24 of the sheet's atoms about its way.", "cell": [[14.728, 0.0, 0.0], [-7.364, 12.755, 0.0], [0.0, 0.0, 14.0]], "empty": ["C -1.94 2.46 0.00", "C -0.87 1.54 0.00", "C -1.89 3.87 0.00", "C 1.89 -3.87 0.01", "C 0.87 -1.54 0.00", "C 1.94 -2.46 0.00", "C 1.77 0.02 0.00", "C 3.10 -0.45 0.00", "C 0.43 2.20 0.00", "C 1.69 1.48 0.00", "C 0.53 3.72 0.00", "C 3.20 -1.84 0.01", "C 4.29 0.30 0.00", "C 2.95 2.32 0.00", "C -4.29 -0.30 0.00", "C -4.23 -1.71 0.00", "C -2.95 -2.32 0.00", "C -3.10 0.45 0.00", "C -1.77 -0.02 0.00", "C -3.20 1.84 0.00", "C -0.53 -3.72 0.00", "C 0.64 -4.52 0.00", "C -1.69 -1.48 0.00", "C -0.43 -2.20 0.00"], "landing_from_above": ["Zn 0.00 0.00 2.62", "C -1.94 2.46 0.01", "C -0.86 1.55 0.00", "C -1.88 3.87 0.01", "C 1.88 -3.87 0.02", "C 0.86 -1.55 0.01", "C 1.94 -2.46 0.03", "C 1.77 0.03 0.01", "C 3.10 -0.45 0.03", "C 0.44 2.21 -0.03", "C 1.69 1.49 -0.03", "C 0.54 3.72 -0.03", "C 3.19 -1.84 0.04", "C 4.29 0.30 0.02", "C 2.96 2.32 -0.02", "C -4.29 -0.30 0.01", "C -4.24 -1.71 -0.01", "C -2.96 -2.32 -0.03", "C -3.10 0.45 0.01", "C -1.77 -0.03 0.00", "C -3.19 1.84 0.02", "C -0.54 -3.72 -0.02", "C 0.64 -4.52 0.00", "C -1.69 -1.49 -0.03", "C -0.44 -2.21 -0.03"], "deepest_minimum": ["Zn 0.00 0.00 -0.03", "C -1.79 2.47 -0.03", "C -0.54 1.85 -0.05", "C -1.82 3.90 -0.03", "C 1.82 -3.90 0.01", "C 0.54 -1.85 0.00", "C 1.79 -2.47 0.00", "C 1.87 0.46 -0.05", "C 3.03 -0.31 -0.03", "C 0.65 2.56 -0.04", "C 1.89 1.84 -0.05", "C 0.63 3.96 -0.03", "C 3.03 -1.75 -0.02", "C 4.29 0.37 -0.03", "C 3.11 2.52 -0.03", "C -4.29 -0.37 0.01", "C -4.32 -1.79 0.02", "C -3.11 -2.52 0.03", "C -3.03 0.31 0.00", "C -1.87 -0.46 0.00", "C -3.03 1.75 -0.02", "C -0.63 -3.96 0.04", "C 0.61 -4.63 0.03", "C -1.89 -1.84 0.02", "C -0.65 -2.56 0.02"], "top_of_the_path": ["Zn -0.05 -0.09 1.32", "C -1.90 2.46 0.02", "C -0.77 1.67 -0.11", "C -1.87 3.88 0.02", "C 1.87 -3.88 0.10", "C 0.74 -1.65 0.16", "C 1.90 -2.46 0.15", "C 1.83 0.17 -0.11", "C 3.08 -0.42 0.01", "C 0.52 2.33 -0.14", "C 1.76 1.61 -0.14", "C 0.57 3.80 -0.10", "C 3.14 -1.82 0.10", "C 4.30 0.32 0.02", "C 3.00 2.39 -0.10", "C -4.29 -0.32 0.09", "C -4.26 -1.74 0.00", "C -3.01 -2.39 -0.09", "C -3.08 0.42 0.15", "C -1.80 -0.18 0.16", "C -3.15 1.81 0.10", "C -0.57 -3.80 -0.09", "C 0.63 -4.56 0.01", "C -1.76 -1.63 -0.09", "C -0.53 -2.34 -0.09"]}, "run_times": ["relaxation with r²SCAN+rVV10 in our DFT code (2 atoms): 4 s on 8 vCPUs (AMD EPYC).", "starting structures, relaxed by the learned potential PET-MAD-S 1.6 (70 atoms): 71 s on 4 vCPUs (AMD EPYC).", "r²SCAN+rVV10 relaxations in our DFT code, with searches for lower electronic states, 24 runs (70 to 71 atoms): 85 to 816 s each on 16 vCPUs (AMD EPYC, Intel Xeon).", "a search for resting places and paths, by the learned potential PET-MAD-S 1.6 (71 atoms): 483 s on 8 vCPUs (AMD EPYC).", "r²SCAN+rVV10 climbing elastic band in our DFT code, with a search for lower electronic states at its top (71 atoms): 641 s on 16 vCPUs (AMD EPYC).", "single points in our DFT code, with searches for lower electronic states, by r²SCAN+rVV10, rev-vdW-DF2, RPBE, 5 runs (1 to 71 atoms): 28 to 541 s each on 16 vCPUs (AMD EPYC).", "HSE06+rVV10 single point in our DFT code, started from r²SCAN+rVV10's, with searches for lower electronic states, 5 runs (1 to 71 atoms): 15 to 36 s each on one H200.", "single points in our DFT code, with searches for lower electronic states, by r²SCAN+rVV10 (70 atoms): 101 s on 16 vCPUs (Intel Xeon).", "r²SCAN+rVV10 relaxation of the solid metal in our DFT code (2 atoms): 16 s on 8 vCPUs (AMD EPYC)."]}